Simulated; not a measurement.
{"formula": "Sc2Te", "space_group": "Pnma", "property": "dilute substitutional solute", "of": {"solute": "W"}, "method": {"name": "r²SCAN supercell, relaxed in a fixed cell and corrected for its strain", "program": "dft", "known_error": "In pure non-magnetic metals, plain r²SCAN missed 22 measured heats of solution by 0.13 eV on average and up to 0.5, 32 changes of volume by 0.6 Å³ and up to 3.8, with transition metals' the worst, and 18 bindings with a vacancy by 0.07 eV and up to 0.2, and all three heats at saturation were 0.3 to 0.7 eV too high; no compound was checked."}, "notes": ["One atom of W took the place of one of Te or Sc in a supercell of 108 atoms that repeats every 10.7 Å, and the atoms were relaxed in the fixed cell. Each of nine unlike sites was calculated.", "An element's sites are numbered in the order in which the structure lists them.", "The values leave out spin–orbit coupling."], "values": {"replaces": "Te", "site": ["Te", "4c", 0.4248, 0.25, 0.1435], "heat_of_solution_from_its_element_eV": 0.78, "chemical_potential_of_the_replaced_atom_for_that_heat_from_its_element_eV": -2.72, "heat_of_solution_at_saturation_eV": 0.78, "change_of_volume_Å3_per_solute_atom": 2.4}, "structure": {"cell": {"a": 20.206, "b": 3.945, "c": 10.707}, "sites": [["Sc", "4c", 0.0091, 0.25, 0.1058], ["Sc", "4c", 0.1072, 0.25, 0.8401], ["Sc", "4c", 0.1642, 0.25, 0.5334], ["Sc", "4c", 0.2716, 0.25, 0.2535], ["Sc", "4c", 0.3633, 0.25, 0.5685], ["Sc", "4c", 0.4683, 0.25, 0.8795], ["Te", "4c", 0.1254, 0.25, 0.2764], ["Te", "4c", 0.2351, 0.25, 0.9685], ["Te", "4c", 0.4248, 0.25, 0.1435]], "relaxed_in": "r²SCAN", "starting_structure": "a calculated one from the Materials Project"}, "ground_state": {"method": "r²SCAN", "program": "dft", "energy_above_hull_meV_per_atom": 0, "magnetic_order": "none"}, "notes_on_the_results": {"notes": ["Its heat of solution on Te3 is 0.78 eV, counted from bcc W (space group Im-3m). That is for the growth of the host that favours the solute most, with a chemical potential, counted from the element at 0 K, of −2.72 eV for Te, in equilibrium with solid Sc₈Te₃ from the Materials Project. The heat would be 1.32 eV on Sc1, 1.85 eV on Sc2, 2.22 eV on Te2, 2.56 eV on Te1, 3.13 eV on Sc5, 3.18 eV on Sc3, 3.34 eV on Sc4 and 3.71 eV on Sc6, in the growth that favours each. So those differences needn't be site preferences. The W prefers the site of Te3 to that of Sc1 by 0.61 eV where the host is grown poorest in Te, and the site of Te3 to that of Sc1 by 0.39 eV where it is poorest in Sc. None of the compounds of W that were calculated would form first in that growth, so the heat at saturation is the same. The higher the heat at saturation, the less dissolves.", "With the W on Te3, relaxing moves the nearest atoms: 9 Sc by 0.04 to 0.30 Å inwards. The W ends 0.26 Å off the site, and as nearest neighbours has 9 Sc at 2.69 to 3.05 Å. By the cell's stress and the host's bulk modulus, each atom of W would swell the crystal by 2.4 Å³, or 10% of a mean atom's volume. The W has next to no moment.", "On Sc1 the W would change the volume by −12.6 Å³, and has 2 Te at 2.87 to 3.09 Å and 10 Sc at 2.91 to 3.85 Å. On Sc2 it would change the volume by −13.9 Å³, and has 8 Sc at 2.88 to 3.66 Å and 3 Te at 2.93 to 2.96 Å. On Te2 it would change the volume by +0.4 Å³, and has 8 Sc at 2.71 to 3.22 Å. On Te1 it would change the volume by −3.5 Å³, ends 0.54 Å off the site, and has 7 Sc at 2.64 to 2.98 Å.", "No site between the atoms was calculated. Each cell was relaxed again after the W had been pushed 0.3 Å off its place, so that no symmetry could hold it. That lowered the cell's energy by 0.10 eV for the lone W on Te1, and the results above are for that form. A lower form may still have been missed. Zero-point motion and the entropy of vibrations are left out."]}, "run_times": {"this_property": ["Choice of a supercell: 2 s on 16 vCPUs (AMD EPYC).", "r²SCAN single point (36 atoms, 216 k-points): 6.0 min on 4 vCPUs (Intel Xeon Platinum 8124M).", "r²SCAN single point, 22 runs: from 59 s (36 atoms, 216 k-points) to 24 min (108 atoms, 72 k-points, spin-polarised) on 16 vCPUs, summing to 3.1 h.", "r²SCAN relaxation in a fixed cell, 29 runs (108 atoms, 8 k-points): from 85 s (4 steps) to 14 min (spin-polarised, 7 steps) on 16 vCPUs (AMD EPYC), summing to 1.7 h.", "Together these used 76 vCPU-hours.", "Its runs, timed or not, include those on the perfect crystal, but not any shared ones behind its elements' energies and its competing phases."]}}